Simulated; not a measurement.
{"material": "amorphous Al₀.₈Sm₀.₂O₁.₅ on 4H-SiC", "family": "amorphous insulators on GaN and silicon carbide", "design": {"channel": "4H-SiC", "host": "Al", "guest": "Sm", "share": 0.2, "nitrogen": 0}, "what": "one cell of amorphous Al₀.₈Sm₀.₂O₁.₅", "formula": "Al37Sm9O69", "method": "Quenched from the melt with the learned potential PET-MAD, which also gave the vibrations, and relaxed with its cell in r²SCAN (our DFT code). The gap with vibrations is from one snapshot, so its difference from the gap at rest is noisy. A gap is at Γ. It passes over one filled level for every 20 anions, and up to as many empty ones that are spread over fewer than ten atoms. Our DFT code is version 0.2.0, and VASP is version 6.6.1, in our patched build r10. PET-MAD gives forces in two ways, as the gradient of its energy and by a quicker direct prediction, which needn't agree with it. This cell was quenched with the gradient, and the glasses in the method's own check against measurements with the direct forces. The optical permittivity is from r²SCAN in VASP.", "check_against_measurements": {"summary": "Barriers for holes were compared with 18 photoemission values from three groups, mostly of simple oxides on GaN. A change of insulator within one group's values was 0.63 eV off, against 1.03 eV for predicting no change, but among the metal oxides alone it was hardly better than predicting no change. Barriers for electrons failed the same check (1.6 eV off, no better than no change), and oxynitrides, the interface's own dipole and the other properties are unchecked.", "properties": {"barrier for holes": {"bar": "missed, with an error in a change of 0.63 eV, where 0.5 was allowed and predicting no change gives 1.03", "least_change_taken_as_resolved": "0.65 eV"}}, "failed": {"barrier for electrons": "an error in a change of 1.63 eV, against a bar of 0.50 and 1.60 for predicting no change"}}, "known_limit": "Against 12 measured cases on GaN and SiC, ten of this method's conduction edges were within about 0.8 eV, as often high as low. MgO's was about 3 eV too low, and that of an oxide of Al and Ti 1.5 eV too high. So a change in the barrier for electrons between insulators was no better than predicting none. Where our DFT code holds a lanthanide's 4f shell in the core, it uses pslibrary's PAW files with an added f projector. That projector was set by agreement with VASP, so a repeat in VASP isn't wholly independent.", "caveats": ["The learned potential treated Sm as Y. DFT has Sm with its 4f shell in the core, so the edges leave out any 4f levels.", "By our own rule, a cell is partly crystallised if its cations' strongest Bragg peak is over half a perfect crystal's. Glassy ones have 0.15 to 0.4 of it, and some lie between.", "The hybrid's gaps of these glasses can miss those of real films by about 2 eV either way. Silica's is 9.9 eV against a measured 8.9 (Afanas'ev and Stesmans, 2000), and MgO's barriers on GaN are 2.3 eV for holes and 0.1 for electrons, against a measured 1.2 and 2.8 (Supardan and colleagues, 2019)."], "quench_ps": 13.8, "partly_crystallised": false, "density_g_cm3": 4.07, "optical_permittivity_zz": 2.982, "gap_ev": {"r2scan": 4.45, "hse06": 5.52, "dielectric_dependent_pbe0": 7.098, "dielectric_dependent_pbe0_with_vibrations": 6.74}, "cations": {"Al": {"anions_around": 4.432, "median_bond_angstrom": 1.794}, "Sm": {"anions_around": 7.0, "median_bond_angstrom": 2.411}}, "largest_force_left_ev_angstrom": 0.041, "structure_from_learned_potential": {"lattice_angstrom": [[11.128, 0.0, 0.0], [0.0, 11.128, 0.0], [0.0, 0.0, 11.128]], "sites_fractional": [["O", 0.5014, 0.1497, 0.6322], ["Al", 0.3155, 0.706, 0.207], ["Al", 0.9473, 0.9684, 0.942], ["O", 0.8862, 0.9495, 0.2062], ["O", 0.9786, 0.2139, 0.7418], ["O", 0.1063, 0.3845, 0.6135], ["O", 0.4027, 0.3468, 0.5428], ["Al", 0.8809, 0.121, 0.6619], ["O", 0.0066, 0.7702, 0.3659], ["O", 0.8558, 0.378, 0.4764], ["O", 0.0382, 0.3462, 0.3703], ["O", 0.8388, 0.7995, 0.5336], ["O", 0.2978, 0.2337, 0.0554], ["O", 0.9994, 0.5816, 0.4806], ["O", 0.6631, 0.9603, 0.2918], ["Al", 0.5739, 0.9327, 0.4136], ["Sm", 0.3684, 0.0349, 0.7609], ["O", 0.8644, 0.0986, 0.9927], ["O", 0.1009, 0.6086, 0.9327], ["Sm", 0.399, 0.4907, 0.4105], ["Al", 0.1219, 0.0855, 0.2627], ["Al", 0.2669, 0.6367, 0.9478], ["Al", 0.0067, 0.4286, 0.5081], ["Sm", 0.369, 0.797, 0.5263], ["Al", 0.6799, 0.8718, 0.9021], ["O", 0.0123, 0.0932, 0.3761], ["Al", 0.9656, 0.6757, 0.8855], ["Al", 0.697, 0.5628, 0.2478], ["Al", 0.4568, 0.5327, 0.0897], ["O", 0.6485, 0.1505, 0.0986], ["O", 0.1971, 0.2884, 0.8464], ["O", 0.4669, 0.9124, 0.6488], ["O", 0.8779, 0.6416, 0.0168], ["O", 0.7448, 0.5963, 0.5336], ["O", 0.4404, 0.169, 0.8985], ["Al", 0.5439, 0.7505, 0.0637], ["O", 0.6386, 0.7258, 0.928], ["O", 0.6268, 0.4702, 0.3607], ["O", 0.2086, 0.9588, 0.1996], ["Al", 0.2874, 0.2858, 0.2027], ["O", 0.199, 0.1239, 0.6623], ["Al", 0.5054, 0.311, 0.6657], ["O", 0.2919, 0.6603, 0.7876], ["O", 0.1861, 0.7219, 0.5654], ["Al", 0.8871, 0.0999, 0.1545], ["O", 0.0328, 0.8637, 0.0249], ["O", 0.7621, 0.4444, 0.1634], ["O", 0.3693, 0.5597, 0.2165], ["Al", 0.8368, 0.4854, 0.0308], ["Al", 0.6655, 0.1688, 0.5434], ["Al", 0.6162, 0.97, 0.6779], ["Al", 0.1741, 0.7491, 0.7158], ["O", 0.6431, 0.332, 0.577], ["O", 0.8033, 0.6665, 0.2987], ["O", 0.4251, 0.6565, 0.9933], ["Al", 0.1878, 0.895, 0.0493], ["O", 0.4202, 0.3249, 0.2804], ["Al", 0.6855, 0.7397, 0.5607], ["Al", 0.5729, 0.4347, 0.8716], ["O", 0.2655, 0.7567, 0.3474], ["O", 0.4088, 0.4107, 0.7813], ["Sm", 0.4007, 0.1839, 0.4387], ["Sm", 0.9494, 0.7509, 0.1755], ["O", 0.2021, 0.5312, 0.3886], ["O", 0.571, 0.7818, 0.462], ["Al", 0.3347, 0.3384, 0.9222], ["Al", 0.7149, 0.4455, 0.4968], ["O", 0.2692, 0.4794, 0.9899], ["O", 0.8431, 0.6629, 0.7758], ["O", 0.5922, 0.1843, 0.3979], ["O", 0.9534, 0.9751, 0.6564], ["O", 0.695, 0.8249, 0.6984], ["Al", 0.1331, 0.6776, 0.4251], ["O", 0.6637, 0.9986, 0.525], ["Al", 0.8731, 0.8225, 0.7082], ["O", 0.8275, 0.2015, 0.2631], ["Al", 0.3745, 0.1, 0.0249], ["O", 0.4931, 0.403, 0.0073], ["O", 0.0679, 0.0361, 0.8691], ["Sm", 0.656, 0.1572, 0.8973], ["O", 0.2953, 0.977, 0.9647], ["O", 0.8362, 0.1526, 0.5095], ["O", 0.2224, 0.8997, 0.7149], ["Sm", 0.0446, 0.2224, 0.9541], ["O", 0.7232, 0.4823, 0.9177], ["Al", 0.108, 0.4895, 0.0506], ["O", 0.027, 0.7727, 0.7694], ["O", 0.419, 0.6088, 0.5725], ["Al", 0.3628, 0.9405, 0.2466], ["O", 0.0545, 0.5724, 0.1847], ["Al", 0.1058, 0.4607, 0.2866], ["O", 0.044, 0.1357, 0.1346], ["O", 0.8355, 0.8891, 0.8652], ["O", 0.5687, 0.5654, 0.7703], ["O", 0.2299, 0.7419, 0.0748], ["O", 0.5894, 0.6176, 0.1462], ["Al", 0.6049, 0.0109, 0.157], ["Al", 0.4126, 0.5662, 0.723], ["Al", 0.1028, 0.0055, 0.7175], ["Al", 0.7048, 0.62, 0.8364], ["O", 0.4454, 0.0479, 0.1593], ["Al", 0.9185, 0.2373, 0.3906], ["O", 0.417, 0.9675, 0.3948], ["O", 0.2472, 0.17, 0.3044], ["Sm", 0.859, 0.9655, 0.4011], ["O", 0.1666, 0.3799, 0.1683], ["O", 0.5864, 0.9821, 0.8384], ["O", 0.9738, 0.4052, 0.0041], ["Sm", 0.6402, 0.2894, 0.2405], ["Al", 0.8828, 0.6754, 0.4386], ["O", 0.6274, 0.8943, 0.0553], ["O", 0.7309, 0.1052, 0.7084], ["Al", 0.13, 0.2645, 0.7029], ["O", 0.6083, 0.306, 0.796], ["O", 0.435, 0.8115, 0.1833]]}, "structure_after_r2scan": {"lattice_angstrom": [[10.963, 0.116, -0.283], [0.116, 11.331, 0.113], [-0.283, 0.113, 11.36]], "sites_fractional": [["O", 0.5147, 0.1474, 0.6286], ["Al", 0.314, 0.7124, 0.2088], ["Al", 0.947, 0.972, 0.9391], ["O", 0.8737, 0.9567, 0.2], ["O", 0.9797, 0.2145, 0.7414], ["O", 0.1144, 0.3788, 0.6127], ["O", 0.415, 0.3515, 0.5481], ["Al", 0.8861, 0.1211, 0.6598], ["O", 0.9987, 0.7708, 0.3675], ["O", 0.8676, 0.3719, 0.4705], ["O", 0.049, 0.3409, 0.3691], ["O", 0.8416, 0.7897, 0.5385], ["O", 0.3024, 0.239, 0.0532], ["O", 0.9991, 0.5755, 0.4726], ["O", 0.6624, 0.9438, 0.2973], ["Al", 0.5754, 0.9226, 0.416], ["Sm", 0.3746, 0.0324, 0.7684], ["O", 0.8666, 0.1032, 0.9783], ["O", 0.0933, 0.6093, 0.938], ["Sm", 0.4053, 0.5019, 0.414], ["Al", 0.121, 0.083, 0.258], ["Al", 0.2578, 0.6422, 0.9501], ["Al", 0.0186, 0.4249, 0.5001], ["Sm", 0.3579, 0.8041, 0.5271], ["Al", 0.6797, 0.869, 0.9028], ["O", 0.0255, 0.0898, 0.3776], ["Al", 0.9551, 0.6711, 0.8825], ["Al", 0.6981, 0.5588, 0.2468], ["Al", 0.4476, 0.5345, 0.09], ["O", 0.6859, 0.1294, 0.1052], ["O", 0.1974, 0.2956, 0.8498], ["O", 0.4667, 0.922, 0.6421], ["O", 0.869, 0.6417, 0.0114], ["O", 0.7462, 0.5895, 0.531], ["O", 0.4574, 0.158, 0.9092], ["Al", 0.5406, 0.7484, 0.0602], ["O", 0.6294, 0.7284, 0.9233], ["O", 0.6332, 0.4658, 0.357], ["O", 0.2137, 0.9599, 0.1983], ["Al", 0.2862, 0.285, 0.1987], ["O", 0.1969, 0.1236, 0.6747], ["Al", 0.5308, 0.303, 0.6509], ["O", 0.2775, 0.6624, 0.7918], ["O", 0.1704, 0.7259, 0.5634], ["Al", 0.8645, 0.106, 0.1456], ["O", 0.0312, 0.8743, 0.0326], ["O", 0.7665, 0.446, 0.1654], ["O", 0.3706, 0.568, 0.2167], ["Al", 0.8317, 0.4887, 0.0341], ["Al", 0.6783, 0.1628, 0.5325], ["Al", 0.619, 0.976, 0.6704], ["Al", 0.163, 0.7508, 0.7109], ["O", 0.6645, 0.323, 0.5716], ["O", 0.798, 0.6645, 0.2994], ["O", 0.4195, 0.6589, 0.9923], ["Al", 0.1887, 0.9001, 0.0507], ["O", 0.4154, 0.329, 0.2824], ["Al", 0.6894, 0.7311, 0.5673], ["Al", 0.5562, 0.4384, 0.8734], ["O", 0.2593, 0.743, 0.3477], ["O", 0.3929, 0.4348, 0.8103], ["Sm", 0.4007, 0.1852, 0.4383], ["Sm", 0.9415, 0.7552, 0.1717], ["O", 0.199, 0.5246, 0.3903], ["O", 0.5685, 0.7766, 0.4699], ["Al", 0.3253, 0.3573, 0.9315], ["Al", 0.727, 0.4399, 0.4921], ["O", 0.2676, 0.4883, 0.0064], ["O", 0.8298, 0.6589, 0.7768], ["O", 0.5961, 0.1858, 0.3933], ["O", 0.9531, 0.974, 0.6611], ["O", 0.6973, 0.83, 0.6915], ["Al", 0.1289, 0.6709, 0.4238], ["O", 0.6662, 0.9979, 0.5203], ["Al", 0.8689, 0.8242, 0.7085], ["O", 0.8314, 0.2042, 0.2656], ["Al", 0.3802, 0.1048, 0.0264], ["O", 0.494, 0.4032, 0.0179], ["O", 0.0712, 0.0322, 0.8719], ["Sm", 0.6654, 0.1575, 0.8904], ["O", 0.2988, 0.9822, 0.9749], ["O", 0.8467, 0.1487, 0.5066], ["O", 0.2185, 0.8959, 0.7158], ["Sm", 0.0451, 0.2261, 0.9591], ["O", 0.7116, 0.4815, 0.9241], ["Al", 0.1023, 0.4944, 0.0553], ["O", 0.0188, 0.7664, 0.7701], ["O", 0.404, 0.6136, 0.5813], ["Al", 0.3746, 0.9502, 0.2372], ["O", 0.0513, 0.5709, 0.1853], ["Al", 0.1059, 0.4561, 0.2838], ["O", 0.0309, 0.1355, 0.1368], ["O", 0.8362, 0.8839, 0.8687], ["O", 0.5603, 0.5684, 0.7704], ["O", 0.2268, 0.7464, 0.0732], ["O", 0.5881, 0.6167, 0.1434], ["Al", 0.6221, 0.9984, 0.1581], ["Al", 0.399, 0.5719, 0.7295], ["Al", 0.1034, 0.006, 0.7252], ["Al", 0.6955, 0.618, 0.8428], ["O", 0.4624, 0.0541, 0.1582], ["Al", 0.9291, 0.233, 0.3895], ["O", 0.4187, 0.9664, 0.3875], ["O", 0.2506, 0.1657, 0.2904], ["Sm", 0.868, 0.9598, 0.4], ["O", 0.1606, 0.3776, 0.166], ["O", 0.5943, 0.9821, 0.8295], ["O", 0.9689, 0.411, 0.0034], ["Sm", 0.6346, 0.2889, 0.2316], ["Al", 0.8787, 0.673, 0.4388], ["O", 0.6268, 0.8882, 0.0529], ["O", 0.7361, 0.1054, 0.7004], ["Al", 0.1304, 0.2643, 0.709], ["O", 0.5983, 0.317, 0.7926], ["O", 0.4336, 0.8152, 0.1818]]}, "run_times": ["r²SCAN and HSE06 on the channel's crystal in our DFT code (8 atoms): 8 s on 16 vCPUs (Intel Xeon).", "melt and quench of the insulator on the channel with PET-MAD, 10 runs (290 atoms): 529 to 1,495 s each on 16 vCPUs (AMD EPYC, Intel Xeon).", "r²SCAN relaxation of the stack in our DFT code, 10 runs (386 atoms): 174 to 609 s each on 16 vCPUs (Intel Xeon).", "melt, quench and vibrations of the glass with PET-MAD, on its energy's gradient, 6 runs (115 atoms): 4,555 to 4,854 s each on 4 vCPUs (AMD EPYC).", "r²SCAN relaxation of the glass in our DFT code, 6 runs (115 atoms): 81 to 290 s each on 16 vCPUs (AMD EPYC, Intel Xeon).", "levels of the glass in our DFT code, once with HSE06 and twice with dielectric-dependent PBE0, 6 runs (115 atoms): 168 to 233 s each on 16 vCPUs (AMD EPYC)."]}